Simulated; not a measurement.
{"formula": "Sr3MgSi2O8", "space_group": "C2/c", "property": "electric field gradients and quadrupole couplings", "method": {"name": "r²SCAN", "program": "dft", "known_error": "In our tests on 74 crystals, 83 quadrupole couplings of various elements lay typically 10% from the measured ones, and within 25% four times in five, though small ones can be far off."}, "notes": ["The gradients are for atoms at rest. Vzz is the tensor's principal value of largest size. A coupling is the size of eQVzz/h, for the isotope's tabulated quadrupole moment Q (Stone, IAEA, INDC(NDS)-0833, 2021). A site's number counts its element's sites in the structure's order.", "The remaining notes are on the crystal's structure and ground state.", "The gap in r²SCAN is typically 20 to 30% too narrow, by our tests."], "values": {"sites": {"Sr1": {"Vzz_1e21_V_per_m2": 5.83, "asymmetry": 0.05, "isotope": "87Sr", "quadrupole_coupling_size_MHz": 43.0, "highest_NQR_line_MHz": 7.17}, "Sr2": {"Vzz_1e21_V_per_m2": -6.52, "asymmetry": 0.58, "isotope": "87Sr", "quadrupole_coupling_size_MHz": 48.1, "highest_NQR_line_MHz": 7.79}, "Mg": {"Vzz_1e21_V_per_m2": 0.88, "asymmetry": 0.49, "Vzz_axis": "at 87° to its shortest bond (to O)", "isotope": "25Mg", "quadrupole_coupling_size_MHz": 4.24, "highest_NQR_line_MHz": 1.22}, "Si": {"Vzz_1e21_V_per_m2": -2.49, "asymmetry": 0.49}, "O1": {"Vzz_1e21_V_per_m2": 4.13, "asymmetry": 0.18, "isotope": "17O", "quadrupole_coupling_size_MHz": 2.55, "highest_NQR_line_MHz": 0.762}, "O2": {"Vzz_1e21_V_per_m2": 4.21, "asymmetry": 0.12, "isotope": "17O", "quadrupole_coupling_size_MHz": 2.61, "highest_NQR_line_MHz": 0.78}, "O3": {"Vzz_1e21_V_per_m2": 3.72, "asymmetry": 0.25, "isotope": "17O", "quadrupole_coupling_size_MHz": 2.3, "highest_NQR_line_MHz": 0.682}, "O4": {"Vzz_1e21_V_per_m2": 4.18, "asymmetry": 0.02, "isotope": "17O", "quadrupole_coupling_size_MHz": 2.59, "highest_NQR_line_MHz": 0.776}}}, "structure": {"cell": {"a": 9.446, "b": 5.458, "c": 13.887, "beta": 90.84}, "sites": [["Sr", "4e", 0, 0.0552, 0.25], ["Sr", "8f", 0.1728, 0.4836, 0.5875], ["Mg", "4a", 0, 0, 0], ["Si", "8f", 0.1603, 0.4885, 0.8652], ["O", "8f", 0.0766, 0.2919, 0.4231], ["O", "8f", 0.0758, 0.233, 0.8867], ["O", "8f", 0.1712, 0.4278, 0.2549], ["O", "8f", 0.1837, 0.0308, 0.0817]], "relaxed_in": "r²SCAN", "starting_structure": "a calculated one from the Materials Project"}, "ground_state": {"method": "r²SCAN", "program": "dft", "energy_above_hull_meV_per_atom": 0, "magnetic_order": "none"}, "run_times": {"this_property": ["r²SCAN single point with electric field gradients (28 atoms, 120 k-points): 9 s on 16 vCPUs (AMD EPYC)."]}}